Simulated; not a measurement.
{"formula": "FePd4Cu3", "space_group": "P4/mmm", "property": "relaxed structure and formation energy", "method": {"name": "r²SCAN", "program": "dft", "known_error": "On magnetic metals in our tests, it missed measured formation enthalpies by 0.08 eV per atom and volumes by 2% on average. Its competing phases and elements may have used one too. Put on one zero, their energies agreed within 0.13 meV per atom in nine of ten, but about one magnetic run in fifty ended in another state."}, "notes": ["A learned potential took the relaxation's first steps, and DFT finished it. No distortion of lower symmetry was looked for, except any that an order of spins or orbitals brings, so the crystal may be unstable against one.", "The hull is built from a list of measured and predicted phases of these elements, in the same method. Most of those were relaxed by a learned potential and then loosely by DFT, which in a few left the potential's cell as it was.", "In our tests the cohesive energies of 22 transition metals missed by 0.4 eV per atom on average, and a compound carries its elements' errors in proportion.", "The states at the Fermi level are averaged over about 0.1 eV.", "A label such as Cu1 counts that element's sites, in the structure's order.", "The formation energy is relative to ferromagnetic bcc Fe, fcc Pd (ferromagnetic in r²SCAN, unlike the real metal; the moments lower that metal by about 10 meV per Pd atom) and fcc Cu.", "Our list of phases has no other structure of this formula, so none was compared.", "r²SCAN puts the magnetic metals Cr, Fe and Co too low in energy beside many of their compounds, so one that has been made can seem unstable, most of all where that element is among its competing phases. In our tests, the formation energies of CoSb, Co₂P, Zr₂Co, HfCo₂, FeGe, FeSi and Cr₃Si lay about 0.1 to 0.2 eV per atom above measured ones, but those of Pt's alloys with Cr or Fe (CrPt₃, FePt, FePt₃ and Fe₃Pt) lay about as far below.", "r²SCAN can give a metal moments that are too large, or that the real one lacks, and can choose the wrong order."], "values": {"formation_energy_eV_per_atom": -0.162, "energy_above_hull_meV_per_atom": 0, "cohesive_energy_eV_per_atom": 4.26, "band_gap_eV": 0.0, "states_at_fermi_level_per_eV_per_atom": 0.27, "unenhanced_sommerfeld_coefficient_mJ_per_K2_per_mol_of_atoms": 0.63, "density_g_per_cm3": 10.44, "volume_Å3_per_atom": 13.36, "magnetic_order": "ferromagnetic", "kind_of_order_is_decided_in_this_method": true, "net_moment_μB_per_formula_unit": 4.11, "dimensions_of_bonding": 3, "is_polar": false, "nearest_neighbours_Å": {"Fe–Pd": 2.59, "Pd–Cu": 2.59}, "neighbours": {"Fe": "8 Pd at 2.59 Å and 4 Cu at 2.96 Å", "Pd": "2 Fe at 2.59 Å, 6 Cu at 2.59 Å and 6 Pd (4 at 2.96 and 2 at 3.06 Å)", "Cu1": "8 Pd at 2.59 Å and 4 Cu at 2.96 Å", "Cu2": "8 Pd at 2.59 Å and 4 Fe at 2.96 Å", "Cu3": "8 Pd at 2.59 Å and 4 Cu at 2.96 Å"}, "lowest_mixture_of_other_formulas": [{"formula": "FePd6Cu5", "space_group": "Cmmm", "share_of_atoms": 0.75, "formation_energy_eV_per_atom": -0.155, "structure_is_from": "Alexandria"}, {"formula": "FePd2Cu", "space_group": "I4/mmm", "share_of_atoms": 0.25, "formation_energy_eV_per_atom": -0.166, "structure_is_by_analogy": true}], "energy_above_that_mixture_meV_per_atom": -5}, "structure": {"cell": {"a": 4.18, "c": 6.118}, "sites": [["Fe", "1a", 0, 0, 0], ["Pd", "4i", 0, 0.5, 0.2499], ["Cu", "1b", 0, 0, 0.5], ["Cu", "1c", 0.5, 0.5, 0], ["Cu", "1d", 0.5, 0.5, 0.5]], "relaxed_in": "r²SCAN", "before_relaxation": {"source": "a calculated one from the Alexandria database", "space_group": "P4/mmm", "cell": {"a": 4.209, "c": 6.244}, "sites": [["Fe", "1a", 0, 0, 0], ["Pd", "4i", 0, 0.5, 0.2495], ["Cu", "1b", 0, 0, 0.5], ["Cu", "1c", 0.5, 0.5, 0], ["Cu", "1d", 0.5, 0.5, 0.5]]}}, "notes_on_the_results": {"notes": ["The relaxed crystal is itself among the listed phases, one from Alexandria.", "Its electrons could fill whole bands, but these overlap the next by at least 1.20 eV."]}, "run_times": {"relaxation_and_ground_state": ["The learned potential PET-OMat, first guess at the structure, which DFT may not use (8 atoms): 7 s on 4 vCPUs (AMD EPYC).", "r²SCAN single point, 11 runs: from 8 s (8 atoms, 392 k-points, light settings) to 30 s (16 atoms, 200 k-points, spin-polarised, light settings) on 4 vCPUs (AMD EPYC), summing to 3.5 min.", "r²SCAN single point, 5 runs (spin-polarised): from 15 s (16 atoms, 250 k-points, light settings) to 75 s (32 atoms, 196 k-points) on 16 vCPUs (AMD EPYC), summing to 2.8 min.", "r²SCAN relaxation, 3 runs (spin-polarised): from 15 s (8 atoms, 384 k-points, 6 steps) to 35 s (16 atoms, 392 k-points, 5 steps) on 16 vCPUs (AMD EPYC), summing to 67 s.", "r²SCAN single point with band energies (8 atoms, 784 k-points, bands at 207 k-points, spin-polarised): 15 s on 16 vCPUs (AMD EPYC).", "Together these used 81 vCPU-minutes."]}}